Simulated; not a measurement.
{"formula": "Na2NpF6", "space_group": "P321", "property": "electric field gradients and quadrupole couplings", "method": {"name": "r²SCAN+U (U = 1 eV on Np)", "program": "dft", "known_error": "In our tests on 74 crystals, none a known magnet or with a U, 83 quadrupole couplings lay typically 10% from the measured ones, but small ones can be far off, and in four salts with nearly degenerate d orbitals Fe's Mössbauer splittings were mostly 1.6 to 3 times too large."}, "notes": ["The gradients are for atoms at rest. Vzz is the tensor's principal value of largest size. A coupling is the size of eQVzz/h, for the isotope's tabulated quadrupole moment Q (Stone, IAEA, INDC(NDS)-0833, 2021). A site's number counts its element's sites in the structure's order.", "Spin–orbit coupling is left out, which can move the gradients at and beside Np. In our tests it moved some heavy elements' by next to nothing, and Bi's in Bi₂Se₃ by over half.", "The remaining notes are on the crystal's structure and ground state.", "The ground state's moments on neptunium are the spins alone, without the orbital moments that spin–orbit coupling brings. The real moments on neptunium, and their order, may be quite different, or they may vanish.", "r²SCAN+U can choose the wrong magnetic order, or give one to a crystal that really has none."], "caution": "Some of these results are doubtful; see the notes after them.", "structure": {"cell": {"a": 5.926, "c": 3.7}, "sites": [["Na", "2d", "1/3", "2/3", 0.4445], ["Np", "1a", 0, 0, 0], ["F", "3e", 0.6241, 0, 0], ["F", "3f", 0.2498, 0, 0.5]], "relaxed_in": "r²SCAN+U (U = 1 eV on Np)", "starting_structure": "a calculated one from the Alexandria database"}, "values": {"sites": {"Na": {"Vzz_1e21_V_per_m2": 0.83, "asymmetry": 0.1, "Vzz_axis": "along c", "isotope": "23Na", "quadrupole_coupling_size_MHz": 2.09, "highest_NQR_line_MHz": 1.05}, "Np": {"Vzz_1e21_V_per_m2": null}, "F1": {"Vzz_1e21_V_per_m2": 4.15, "asymmetry": 0.35}, "F2": {"Vzz_1e21_V_per_m2": -5.16, "asymmetry": 0.31}}}, "ground_state": {"method": "r²SCAN+U", "program": "dft", "energy_above_hull_meV_per_atom": 0, "magnetic_order": "antiferromagnetic"}, "notes_on_the_results": {"notes": ["In 10²¹ V/m², Vzz comes out as −4.15 (asymmetry 0.90) at Np. That isn't given as a value, since the f shell may be partly filled, and this calculation can't be relied on for which of its orbitals are filled.", "Among the atoms of Na, Vzz lies along 2 different directions.", "The gradients are those of the magnetic state, whose order, uneven filling of the orbitals or slight distortion can give a site a gradient or an asymmetry that the structure's symmetry forbids. Where it makes a site's atoms differ, the largest is given. Vzz runs from +3.68 to +4.15 at F1 and from −5.16 to −4.33 at F2. An NQR line leaves out the hyperfine field of that order, which would split it.", "Where the asymmetry is near 1, Vzz's sign and axis say little.", "The remaining notes are on the crystal's structure and ground state.", "An order of the f orbitals strains the crystal by up to 0.8% and shifts atoms by up to 0.03 Å, which is averaged out in the structure that is given.", "The electrons with a U may settle in several states, and this is the lowest that a search found in this cell."]}, "run_times": {"this_property": ["r²SCAN+U single point with electric field gradients (18 atoms, 180 k-points, spin-polarised): 69 s on 16 vCPUs (Intel Xeon)."]}}